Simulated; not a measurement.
{"formula": "Ca10(PO4)6Se", "space_group": "P-3", "property": "infrared spectrum", "method": {"name": "r²SCAN, from the harmonic vibrations at Γ and the Born charges", "program": "dft", "known_error": "In our tests of r²SCAN on 200 measured infrared and Raman lines of 41 crystals, half of the frequencies were within 1.6% and nine in ten within 7%, soft ones worst, but no intensity was compared with a measurement."}, "notes": ["By symmetry, the optical modes are 20Ag + 20Eg, seen in Raman spectra alone; and 20Au + 20Eu, seen in infrared spectra alone.", "Only a few kinds of bond are examined in naming a mode's motion, so it may also stretch others.", "The lines are at their harmonic, transverse frequencies. Stability away from Γ wasn't calculated. Intensities are areas, averaged over directions and for a mole of the formula as it's written. A relative one has the largest as 100, and is null where symmetry forbids the line. Brackets give the direction of the field that is absorbed. Only the main shares of the kinetic energy are given.", "The remaining notes are on the crystal's structure and ground state.", "The gap in r²SCAN is typically 20 to 30% too narrow, by our tests."], "values": {"infrared_active_lines": 40, "strongest_line_cm-1": 1012, "its_intensity_km_per_mol": 7364, "total_intensity_km_per_mol": 26091, "highest_polar_longitudinal_frequency_cm-1": 1140, "lines": [{"frequency_cm-1": 61, "symmetry": "Eu (⊥ c)", "relative_intensity": 7, "raman_active": false, "kinetic_energy": "O 56%, Ca 32%"}, {"frequency_cm-1": 72, "symmetry": "Eg", "relative_intensity": null, "raman_active": true, "kinetic_energy": "O 59%, Ca 36%"}, {"frequency_cm-1": 88, "symmetry": "Ag", "relative_intensity": null, "raman_active": true, "kinetic_energy": "O 50%, Ca 46%"}, {"frequency_cm-1": 102, "symmetry": "Eu (⊥ c)", "relative_intensity": 4, "raman_active": false, "kinetic_energy": "Se 34%, O 30%, Ca 29%"}, {"frequency_cm-1": 110, "symmetry": "Au (∥ c)", "relative_intensity": 0, "raman_active": false, "kinetic_energy": "Se 79%"}, {"frequency_cm-1": 112, "symmetry": "Eg", "relative_intensity": null, "raman_active": true, "kinetic_energy": "Ca 47%, O 42%"}, {"frequency_cm-1": 125, "symmetry": "Au (∥ c)", "relative_intensity": 1, "raman_active": false, "kinetic_energy": "O 62%, Ca 19%, P 19%", "motion": "shifts PO₄ groups"}, {"frequency_cm-1": 135, "symmetry": "Au (∥ c)", "relative_intensity": 1, "raman_active": false, "kinetic_energy": "Ca 46%, O 43%"}, {"frequency_cm-1": 138, "symmetry": "Ag", "relative_intensity": null, "raman_active": true, "kinetic_energy": "O 66%, Ca 22%"}, {"frequency_cm-1": 141, "symmetry": "Eg", "relative_intensity": null, "raman_active": true, "kinetic_energy": "O 41%, Ca 40%, P 19%"}, {"frequency_cm-1": 144, "symmetry": "Eu (⊥ c)", "relative_intensity": 6, "raman_active": false, "kinetic_energy": "O 60%, Ca 24%"}, {"frequency_cm-1": 147, "symmetry": "Eg", "relative_intensity": null, "raman_active": true, "kinetic_energy": "O 51%, Ca 42%"}, {"frequency_cm-1": 150, "symmetry": "Ag", "relative_intensity": null, "raman_active": true, "kinetic_energy": "Ca 54%, O 30%, P 15%"}, {"frequency_cm-1": 151, "symmetry": "Au (∥ c)", "relative_intensity": 0, "raman_active": false, "kinetic_energy": "Ca 63%, O 36%"}, {"frequency_cm-1": 162, "symmetry": "Ag", "relative_intensity": null, "raman_active": true, "kinetic_energy": "O 49%, Ca 41%"}, {"frequency_cm-1": 164, "symmetry": "Eg", "relative_intensity": null, "raman_active": true, "kinetic_energy": "Ca 79%, O 17%"}, {"frequency_cm-1": 168, "symmetry": "Eu (⊥ c)", "relative_intensity": 3, "raman_active": false, "kinetic_energy": "Ca 56%, O 32%"}, {"frequency_cm-1": 175, "symmetry": "Eu (⊥ c)", "relative_intensity": 7, "raman_active": false, "kinetic_energy": "Ca 45%, Se 28%, O 25%"}, {"frequency_cm-1": 177, "symmetry": "Au (∥ c)", "relative_intensity": 0, "raman_active": false, "kinetic_energy": "O 56%, Ca 41%"}, {"frequency_cm-1": 187, "symmetry": "Eg", "relative_intensity": null, "raman_active": true, "kinetic_energy": "O 57%, Ca 25%, P 18%"}, {"frequency_cm-1": 194, "symmetry": "Au (∥ c)", "relative_intensity": 3, "raman_active": false, "kinetic_energy": "Ca 55%, O 33%"}, {"frequency_cm-1": 200, "symmetry": "Eu (⊥ c)", "relative_intensity": 3, "raman_active": false, "kinetic_energy": "Ca 54%, O 24%"}, {"frequency_cm-1": 203, "symmetry": "Ag", "relative_intensity": null, "raman_active": true, "kinetic_energy": "O 52%, Ca 35%"}, {"frequency_cm-1": 204, "symmetry": "Eg", "relative_intensity": null, "raman_active": true, "kinetic_energy": "O 55%, Ca 38%"}, {"frequency_cm-1": 213, "symmetry": "Au (∥ c)", "relative_intensity": 3, "raman_active": false, "kinetic_energy": "O 50%, Ca 44%"}, {"frequency_cm-1": 214, "symmetry": "Eu (⊥ c)", "relative_intensity": 15, "raman_active": false, "kinetic_energy": "O 47%, Ca 42%"}, {"frequency_cm-1": 220, "symmetry": "Ag", "relative_intensity": null, "raman_active": true, "kinetic_energy": "O 50%, Ca 33%, P 17%"}, {"frequency_cm-1": 223, "symmetry": "Ag", "relative_intensity": null, "raman_active": true, "kinetic_energy": "Ca 52%, O 39%"}, {"frequency_cm-1": 241, "symmetry": "Au (∥ c)", "relative_intensity": 13, "raman_active": false, "kinetic_energy": "O 42%, Ca 39%, P 19%"}, {"frequency_cm-1": 243, "symmetry": "Eu (⊥ c)", "relative_intensity": 1, "raman_active": false, "kinetic_energy": "Ca 69%, O 27%"}, {"frequency_cm-1": 243, "symmetry": "Ag", "relative_intensity": null, "raman_active": true, "kinetic_energy": "Ca 71%, O 22%"}, {"frequency_cm-1": 244, "symmetry": "Eg", "relative_intensity": null, "raman_active": true, "kinetic_energy": "O 60%, Ca 29%"}, {"frequency_cm-1": 251, "symmetry": "Eg", "relative_intensity": null, "raman_active": true, "kinetic_energy": "Ca 66%, O 31%"}, {"frequency_cm-1": 257, "symmetry": "Au (∥ c)", "relative_intensity": 8, "raman_active": false, "kinetic_energy": "O 62%, Ca 31%"}, {"frequency_cm-1": 261, "symmetry": "Eu (⊥ c)", "relative_intensity": 2, "raman_active": false, "kinetic_energy": "O 62%, Ca 27%"}, {"frequency_cm-1": 262, "symmetry": "Ag", "relative_intensity": null, "raman_active": true, "kinetic_energy": "Ca 59%, O 38%"}, {"frequency_cm-1": 269, "symmetry": "Eu (⊥ c)", "relative_intensity": 4, "raman_active": false, "kinetic_energy": "O 61%, Ca 35%"}, {"frequency_cm-1": 272, "symmetry": "Eg", "relative_intensity": null, "raman_active": true, "kinetic_energy": "O 50%, Ca 43%"}, {"frequency_cm-1": 284, "symmetry": "Eu (⊥ c)", "relative_intensity": 23, "raman_active": false, "kinetic_energy": "O 49%, Ca 43%"}, {"frequency_cm-1": 289, "symmetry": "Au (∥ c)", "relative_intensity": 0, "raman_active": false, "kinetic_energy": "O 63%, Ca 24%"}, {"frequency_cm-1": 290, "symmetry": "Ag", "relative_intensity": null, "raman_active": true, "kinetic_energy": "O 79%, P 16%", "motion": "turns PO₄ groups"}, {"frequency_cm-1": 300, "symmetry": "Eg", "relative_intensity": null, "raman_active": true, "kinetic_energy": "Ca 47%, O 43%"}, {"frequency_cm-1": 314, "symmetry": "Ag", "relative_intensity": null, "raman_active": true, "kinetic_energy": "Ca 67%, O 32%"}, {"frequency_cm-1": 326, "symmetry": "Au (∥ c)", "relative_intensity": 3, "raman_active": false, "kinetic_energy": "Ca 88%"}, {"frequency_cm-1": 427, "symmetry": "Ag", "relative_intensity": null, "raman_active": true, "kinetic_energy": "O 96%", "motion": "bends PO₄ groups"}, {"frequency_cm-1": 431, "symmetry": "Eg", "relative_intensity": null, "raman_active": true, "kinetic_energy": "O 98%", "motion": "bends PO₄ groups"}, {"frequency_cm-1": 435, "symmetry": "Eu (⊥ c)", "relative_intensity": 0, "raman_active": false, "kinetic_energy": "O 97%", "motion": "bends PO₄ groups"}, {"frequency_cm-1": 445, "symmetry": "Eg", "relative_intensity": null, "raman_active": true, "kinetic_energy": "O 97%", "motion": "bends PO₄ groups"}, {"frequency_cm-1": 446, "symmetry": "Ag", "relative_intensity": null, "raman_active": true, "kinetic_energy": "O 94%", "motion": "bends PO₄ groups"}, {"frequency_cm-1": 450, "symmetry": "Eu (⊥ c)", "relative_intensity": 0, "raman_active": false, "kinetic_energy": "O 95%", "motion": "bends PO₄ groups"}, {"frequency_cm-1": 455, "symmetry": "Au (∥ c)", "relative_intensity": 0, "raman_active": false, "kinetic_energy": "O 95%", "motion": "bends PO₄ groups"}, {"frequency_cm-1": 476, "symmetry": "Au (∥ c)", "relative_intensity": 0, "raman_active": false, "kinetic_energy": "O 97%", "motion": "bends PO₄ groups"}, {"frequency_cm-1": 554, "symmetry": "Eu (⊥ c)", "relative_intensity": 1, "raman_active": false, "kinetic_energy": "O 76%, P 23%", "motion": "bends PO₄ groups"}, {"frequency_cm-1": 557, "symmetry": "Au (∥ c)", "relative_intensity": 17, "raman_active": false, "kinetic_energy": "O 76%, P 23%", "motion": "bends PO₄ groups"}, {"frequency_cm-1": 568, "symmetry": "Eu (⊥ c)", "relative_intensity": 14, "raman_active": false, "kinetic_energy": "O 77%, P 22%", "motion": "bends PO₄ groups"}, {"frequency_cm-1": 570, "symmetry": "Au (∥ c)", "relative_intensity": 0, "raman_active": false, "kinetic_energy": "O 74%, P 25%", "motion": "bends PO₄ groups"}, {"frequency_cm-1": 571, "symmetry": "Eg", "relative_intensity": null, "raman_active": true, "kinetic_energy": "O 76%, P 23%", "motion": "bends PO₄ groups"}, {"frequency_cm-1": 581, "symmetry": "Ag", "relative_intensity": null, "raman_active": true, "kinetic_energy": "O 78%, P 21%", "motion": "bends PO₄ groups"}, {"frequency_cm-1": 583, "symmetry": "Eg", "relative_intensity": null, "raman_active": true, "kinetic_energy": "O 77%, P 22%", "motion": "bends PO₄ groups"}, {"frequency_cm-1": 587, "symmetry": "Ag", "relative_intensity": null, "raman_active": true, "kinetic_energy": "O 80%, P 18%", "motion": "bends PO₄ groups"}, {"frequency_cm-1": 591, "symmetry": "Eu (⊥ c)", "relative_intensity": 9, "raman_active": false, "kinetic_energy": "O 74%, P 24%", "motion": "bends PO₄ groups"}, {"frequency_cm-1": 601, "symmetry": "Eg", "relative_intensity": null, "raman_active": true, "kinetic_energy": "O 77%, P 22%", "motion": "bends PO₄ groups"}, {"frequency_cm-1": 606, "symmetry": "Au (∥ c)", "relative_intensity": 0, "raman_active": false, "kinetic_energy": "O 81%, P 18%", "motion": "bends PO₄ groups"}, {"frequency_cm-1": 607, "symmetry": "Ag", "relative_intensity": null, "raman_active": true, "kinetic_energy": "O 76%, P 21%", "motion": "bends PO₄ groups"}, {"frequency_cm-1": 946, "symmetry": "Au (∥ c)", "relative_intensity": 3, "raman_active": false, "kinetic_energy": "O 97%", "motion": "stretches P–O symmetrically"}, {"frequency_cm-1": 949, "symmetry": "Eu (⊥ c)", "relative_intensity": 2, "raman_active": false, "kinetic_energy": "O 98%", "motion": "stretches P–O symmetrically"}, {"frequency_cm-1": 950, "symmetry": "Eg", "relative_intensity": null, "raman_active": true, "kinetic_energy": "O 98%", "motion": "stretches P–O symmetrically"}, {"frequency_cm-1": 950, "symmetry": "Ag", "relative_intensity": null, "raman_active": true, "kinetic_energy": "O 98%", "motion": "stretches P–O symmetrically"}, {"frequency_cm-1": 1012, "symmetry": "Eu (⊥ c)", "relative_intensity": 100, "raman_active": false, "kinetic_energy": "O 58%, P 42%", "motion": "stretches P–O antisymmetrically"}, {"frequency_cm-1": 1012, "symmetry": "Eg", "relative_intensity": null, "raman_active": true, "kinetic_energy": "O 58%, P 42%", "motion": "stretches P–O antisymmetrically"}, {"frequency_cm-1": 1013, "symmetry": "Au (∥ c)", "relative_intensity": 21, "raman_active": false, "kinetic_energy": "O 57%, P 43%", "motion": "stretches P–O antisymmetrically"}, {"frequency_cm-1": 1024, "symmetry": "Eg", "relative_intensity": null, "raman_active": true, "kinetic_energy": "O 56%, P 44%", "motion": "stretches P–O antisymmetrically"}, {"frequency_cm-1": 1032, "symmetry": "Ag", "relative_intensity": null, "raman_active": true, "kinetic_energy": "O 58%, P 42%", "motion": "stretches P–O antisymmetrically"}, {"frequency_cm-1": 1034, "symmetry": "Au (∥ c)", "relative_intensity": 35, "raman_active": false, "kinetic_energy": "O 62%, P 38%", "motion": "stretches P–O antisymmetrically"}, {"frequency_cm-1": 1051, "symmetry": "Eu (⊥ c)", "relative_intensity": 36, "raman_active": false, "kinetic_energy": "O 58%, P 42%", "motion": "stretches P–O antisymmetrically"}, {"frequency_cm-1": 1061, "symmetry": "Eg", "relative_intensity": null, "raman_active": true, "kinetic_energy": "O 58%, P 42%", "motion": "stretches P–O antisymmetrically"}, {"frequency_cm-1": 1062, "symmetry": "Ag", "relative_intensity": null, "raman_active": true, "kinetic_energy": "O 58%, P 42%", "motion": "stretches P–O antisymmetrically"}, {"frequency_cm-1": 1066, "symmetry": "Eu (⊥ c)", "relative_intensity": 3, "raman_active": false, "kinetic_energy": "O 56%, P 43%", "motion": "stretches P–O antisymmetrically"}, {"frequency_cm-1": 1071, "symmetry": "Ag", "relative_intensity": null, "raman_active": true, "kinetic_energy": "O 56%, P 43%", "motion": "stretches P–O antisymmetrically"}, {"frequency_cm-1": 1128, "symmetry": "Au (∥ c)", "relative_intensity": 4, "raman_active": false, "kinetic_energy": "O 56%, P 43%", "motion": "stretches P–O antisymmetrically"}]}, "structure": {"cell": {"a": 9.497, "c": 6.827}, "sites": [["Ca", "2d", "1/3", "2/3", 0.0124], ["Ca", "2d", "1/3", "2/3", 0.5204], ["Ca", "6g", 0.0128, 0.2626, 0.7496], ["P", "6g", 0.029, 0.4002, 0.2511], ["O", "6g", 0.0704, 0.3069, 0.4043], ["O", "6g", 0.0993, 0.3902, 0.0525], ["O", "6g", 0.1159, 0.5838, 0.302], ["O", "6g", 0.1569, 0.6734, 0.7551], ["Se", "1a", 0, 0, 0]], "relaxed_in": "r²SCAN", "starting_structure": "a measured one from the Crystallography Open Database"}, "ground_state": {"method": "r²SCAN", "program": "dft", "energy_above_hull_meV_per_atom": 0, "magnetic_order": "none"}, "notes_on_the_results": {"notes": ["The Born charges, as means over directions and each element's atoms, are 2.45 for Ca, 3.36 for P, −1.79 for O and −1.73 for Se. A line's dipole needn't follow from the mean Born charges, since their principal values run from −2.64 to −1.31 for O."]}, "run_times": {"this_property": ["r²SCAN DFPT Γ-point phonons, permittivity and Born charges with their ground state (41 atoms, 24 k-points, further k-points of its own for the field's response): 2.8 min on 16 vCPUs (AMD EPYC)."]}}